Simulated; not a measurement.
{"formula": "TaRuSb", "space_group": "F-43m", "property": "point defect", "of": {"defect": "interstitial H"}, "method": {"name": "DD-RSH-CAM supercell at one k-point, with the atoms held where r²SCAN left them after a search in PBEsol, and corrected for its size", "program": "VASP 6.6.1, with our DFT code for the band gap and the permittivities, and pydefect 0.10.1 for the correction", "known_error": "Hydrogen's levels were 0.13 eV from measured ones on average in eight semiconductors."}, "notes": ["Charges from +1 to −1 were calculated, in a supercell of 48 atoms whose images lie 10.7 Å apart. There, at one mean-value k-point, away from Γ, VASP relaxed twelve defect structures with PBEsol, and then, with r²SCAN, the best at each charge that the defect held. A relaxation stops, often at its first step in the second functional, once it is predicted to gain under 4 meV more in the first or 8 meV in the second, and that gain is counted. One that runs out of steps may have up to 50 meV left. The size correction (after Kumagai and Oba) uses a static permittivity of 30.", "This method can miss carriers that trap themselves on low-spin Co in its oxides, so it may miss one on Ru here, and a shallow level may in truth be deep.", "Only its likeliest places were calculated, so a lower one may have been missed. Only the nearest neighbours are listed, so longer bonds may be left out.", "A shallow level's depth isn't the hybrid's own, since the model takes its mass and permittivity from the study in r²SCAN."], "caution": "The crystal's structure or ground state is in some doubt; see the notes after the results.", "structure": {"cell": {"a": 6.153}, "sites": [["Ta", "4a", 0, 0, 0], ["Ru", "4c", 0.25, 0.25, 0.25], ["Sb", "4b", 0.5, 0.5, 0.5]], "relaxed_in": "r²SCAN", "starting_structure": "a calculated one from the Materials Project"}, "values": {"host_band_gap_eV": 1.11, "stable_charges": [1, 0], "transition_levels": [{"charges": "+1/0", "above_valence_band_eV": 1.11, "below_conduction_band_eV": 0.0, "kind": "shallow donor"}]}, "ground_state": {"method": "r²SCAN", "program": "our DFT code", "energy_above_hull_meV_per_atom": 0, "magnetic_order": "none"}, "notes_on_the_results": {"notes": ["VASP then ran DD-RSH-CAM on three of the defect's structures and on the perfect cell, with the atoms held. Those are the states that were stable in r²SCAN or might become so, and the hybrid hasn't tested any other charge. The valence-band top is the perfect cell's highest level, moved by r²SCAN's step from its k-point to the true top, and the gap of 1.1 eV is DD-RSH-CAM's by our DFT code. These values leave out spin–orbit coupling, which narrows the ground state's gap by 0.03 eV. DD-RSH-CAM's share of exact exchange falls from 100% at short range to 6% at long range, which is the inverse of the crystal's electronic permittivity, and is half way between at 0.3 Å. Where a band edge is made of d levels whose shell isn't full, DD-RSH-CAM's gap can be far too wide: by 1 to 3 eV in the monoxides from MnO to NiO (Liu et al., 2020, J. Phys.: Condens. Matter 32, 015502). In our tests it is 0.7 eV too wide in TiO₂, whose shell is empty, and in LiCoO₂, whose cobalt has no moment, it is 6.5 eV where HSE06 gives 4.2.", "As the Fermi level rises through the gap, the defect's charge goes from +1 to 0. (+1/0) is shallow: no deeper state of its electron was found, and a hydrogen-like model with a calculated band mass of 0.33 free-electron masses binds it by under 0.01 eV. No negative state was found to be stable in the gap (though the crossing (+1/−1) lies only 0.21 eV inside the conduction band).", "Counting from the valence-band top, the study from r²SCAN's energies, in HSE06's gap of 1.3 eV, has (+1/0) shallow, under 0.01 eV from the conduction-band bottom by a hydrogen-like model.", "At a charge of +1, it has 1 Ru at 1.66 Å.", "In DD-RSH-CAM some of the charge is in a band at a charge of 0, so that state is left out.", "These further numbers aren't settled. A state at a charge of 0 isn't counted, since some of the charge is in a band. If it is counted, then by DD-RSH-CAM's own states, at +1, 0 and −1, (+1/0) lies 0.20 eV inside the conduction band. The energy of so spread an electron depends on the cell. At its one k-point, the perfect crystal's lowest empty level lies 0.41 eV above the conduction-band bottom, and the electron gains up to 0.11 eV by exchange with itself.", "The remaining notes are on the crystal's structure and ground state.", "Without spin–orbit coupling, a narrow gap in r²SCAN of a compound of Sb, Te, Hg or Tl can be too wide as well as too narrow."]}, "run_times": {"this_property": ["Our DFT code, r²SCAN DFPT permittivity and Born charges with their ground state (3 atoms, 6×6×6 k-mesh, further k-points of its own for the field's response): 7 s on 4 vCPUs (AMD EPYC).", "Our DFT code, RPA@r²SCAN dielectric matrix at one q-point with its ground state (3 atoms, 2×2×2 k-mesh, 523 empty bands, 150 eV screening cutoff): 4 s on 4 vCPUs (AMD EPYC).", "Our DFT code, DD-RSH-CAM single point (3 atoms, 6×6×6 k-mesh): 15 s on 16 vCPUs (AMD EPYC).", "Our DFT code, DD-RSH-CAM's screened stand-in single point with band energies (3 atoms, 6×6×6 k-mesh, bands at 3 k-points): 28 s on 16 vCPUs (AMD EPYC).", "Our DFT code, r²SCAN single point (3 atoms, 6×6×6 k-mesh): 5 s on 4 vCPUs (AMD EPYC).", "Our DFT code, HSE06 single point with band energies (3 atoms, 6×6×6 k-mesh, bands at 3 k-points): 19 s on 16 vCPUs (AMD EPYC).", "Our DFT code, r²SCAN single point with band energies (3 atoms, 7×7×7 k-mesh, bands at 4 k-points): 5 s on 4 vCPUs (AMD EPYC).", "Our DFT code, r²SCAN DFPT Γ-point phonons, permittivity and Born charges with their ground state (3 atoms, 6×6×6 k-mesh, further k-points of its own for the field's response): 13 s on 4 vCPUs (AMD EPYC).", "pydefect, finite-size charge corrections, 14 runs: 2 to 3 s each on 4 vCPUs (Intel Xeon), summing to 32 s.", "Its runs, timed or not, include those on the perfect crystal, and the semilocal search for the defect's structures."]}}